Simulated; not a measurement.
{"formula": "Rb2NpS4", "space_group": "I4/mmm", "property": "orbital make-up of the electronic states", "method": {"name": "r²SCAN+rVV10, with Löwdin's projections of the states", "program": "our DFT code", "known_error": "In our tests on 61 crystals, our DFT code and VASP agreed within 0.05 eV on a centre and 1 point on a share nine times in ten, but another choice of orbitals often changes a share by 10 to 60% of itself, and typically moves a centre by 0.1 eV, or by 0.3 for an early metal's d and 0.7 for a metal's p."}, "notes": ["Our DFT code projects the states on free atoms' orbitals, made orthogonal by Löwdin's method, and our own script averages over energy, so counts and shares are approximate.", "A shell's centre is the mean energy of the middle 80% of its filled states, over all its element's atoms, and its marks are the means around their 10% and 90% points. Its count includes its share of the bonds, so a formally empty shell has one too.", "Energies are from the valence-band top, and states are counted down to −12 eV, or −17 for Rb 4p, Np 6d and S 3p. A shell may have gaps between its marks, so its centre is a mean and needn't be a level. Weight in a distant band can pull a mark far out, and the centre too.", "In reality the 5f states of Np are much changed by spin–orbit coupling and by correlation, which are left out, so their figures are only a rough guide.", "The shares of the highest filled and the lowest empty state are means over any states that are degenerate with them. Those within 0.3 eV can differ, since a flatter band nearby can outweigh that state.", "The rest of the states lies in shells that aren't named, such as most elements' outer s, or in no orbital, as between the atoms. Most metals' empty p shells aren't projected on, so their neighbours' counts and shares take in part of that weight.", "The d shell of Np is wide enough to take in part of the neighbours' states, so its weight in the filled states can be too high.", "These states are calculated without spin–orbit coupling, which would split Rb 4p.", "The remaining notes are on the crystal's structure and ground state.", "A partly filled 5f shell has several states in r²SCAN, and a calculation can end in one that is up to 0.1 eV per atom above the lowest, with another gap and another ranking of the magnetic orders.", "The ground state's moments on neptunium are the spins alone, without the orbital moments that spin–orbit coupling brings. The real moments on neptunium, and their order, may be quite different, or they may vanish.", "r²SCAN puts the filled 5f levels of neptunium too high and the empty ones too low, so the real gap may be much wider than r²SCAN's.", "The ground state's two gaps alone don't show whether spin–orbit coupling has inverted the bands.", "With spin–orbit coupling a gap in r²SCAN+rVV10 is usually too narrow, unless the bands are inverted, so it needn't be nearer the real one than the gap without.", "r²SCAN+rVV10 can choose the wrong magnetic order, or give one to a crystal that really has none."], "values": {"filled_shells": {"Rb 4p": {"electrons_per_atom": 6.0, "centre_eV": -10.15, "lower_mark_eV": -10.4, "upper_mark_eV": -10.0}, "Np 6d": {"electrons_per_atom": 2.9, "centre_eV": null, "lower_mark_eV": null, "upper_mark_eV": -1.9}, "Np 5f": {"electrons_per_atom": 4.0, "centre_eV": -1.36, "lower_mark_eV": -2.3, "upper_mark_eV": -0.9}, "S 3p": {"electrons_per_atom": 4.5, "centre_eV": -1.84, "lower_mark_eV": -3.2, "upper_mark_eV": -0.6}}, "shares_within_0.3_eV_of_the_valence_band_top_percent": {"S 3p": 95, "Np 5f": 3, "the rest": 2}, "shares_within_0.3_eV_of_the_conduction_band_bottom_percent": {"Np 5f": 79, "S 3p": 15, "Np 6d": 2, "the rest": 4}, "shares_of_the_highest_filled_state_percent": {"S 3p": 99, "the rest": 1}, "shares_of_the_lowest_empty_state_percent": {"Np 5f": 78, "S 3p": 12, "Np 6d": 5, "the rest": 5}}, "structure": {"cell": {"a": 5.129, "c": 16.317}, "sites": [["Rb", "4e", 0, 0, 0.3545], ["Np", "2a", 0, 0, 0], ["S", "4c", 0, 0.5, 0], ["S", "4e", 0, 0, 0.1497]], "relaxed_in": "r²SCAN+rVV10", "starting_structure": "a calculated one from the Alexandria database"}, "ground_state": {"method": "r²SCAN+rVV10", "program": "our DFT code", "energy_above_hull_meV_per_atom": 117, "magnetic_order": "antiferromagnetic"}, "notes_on_the_results": {"notes": ["Part of Np 6d lies far down, among the s bands, which pull its lower mark down to −11.9 eV, and can pull its centre too, which comes out at −4.64 eV, so neither is given as a value.", "The highest energy at which Rb 4p holds most of the states is −9.87 eV, and the next band begins 5.65 eV above that."]}, "run_times": {"this_property": ["Our DFT code, r²SCAN+rVV10 single point with density of states (14 atoms, 100 k-points, 648-point k-mesh for the density of states, spin-polarised): 78 s on 16 vCPUs (Intel Xeon)."]}}